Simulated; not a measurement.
{"step": "CH3CH2CH2CH3* → CH3CH2CH2CH2* + H*", "face": "C54-TiSi₂(111)", "about": "Part of a network of reactions for the thermal atomic layer deposition of TiSi2 on itself. The slab was cut from the crystal at rev-vdW-DF2's lattice (a = 4.805, b = 8.267, c = 8.541 Å), and is 6.9 Å thick, with its lowest 42% of atoms held and Si outermost. In rev-vdW-DF2 it had the lowest surface energy of 26 endings of 9 low-index faces that aren't polar, each in its smallest cell, at chemical potentials midway between those of the film's equilibria with its two neighbouring solids. In rev-vdW-DF2's tests of this slab with Cl, CO and an adatom, a finer k-mesh than the energies' moved an energy of adsorption by up to 0.01 eV (1.1%), a wider cell (where the site was the same) by 0.006 eV (0.5%), and more held layers by 0.04 eV (3.5%), where the percentages are of those energies' mean size. The film is taken to be this form of the crystal, though it may grow in another, or be amorphous.", "method": "Plane-wave PAW DFT in our DFT code. rev-vdW-DF2 made the structures and vibrations, from starts that learned potentials proposed, and r²SCAN+rVV10, optB88-vdW and RPBE are single points on those structures. optB88-vdW is close kin to rev-vdW-DF2, so their agreement shows little, and RPBE has no dispersion, so it binds large fragments too weakly. A star marks what is adsorbed. Each fragment is alone in its cell on a clean face, where a film that grows is crowded and rough. Energies are electronic, with no zero-point energy unless they say so. The slab is Ti24Si48, with its lowest 30 atoms held, in a cell of 1.36 nm² by 25 Å, with a dipole correction. Its k-mesh is 2×2 shifted for structures and 3×3 for energies, which are extrapolated from a Gaussian smearing of 0.2 eV. Each energy had a search for lower electronic states. rev-vdW-DF2's also tested for a magnet, and the other methods have spin only where it found one. Wavenumbers are with the slab held still, so by the reduced mass the stretch of a bond to one of its atoms is too low, by up to about half where that atom is much the lighter. Reactants and products are each at their lowest found, and apart, from runs that aren't among those timed here. Free molecules and solids were relaxed in rev-vdW-DF2 too, in cells and meshes of their own, and each method has one cutoff for them and the slab. Atoms count as bonded within 1.22 times the sum of their covalent radii plus 0.1 Å, and hollows of different stacking aren't told apart.", "search": "The learned potential PET-MAD began 18 scans and 40 guesses with the bonds half made, and refined the lowest, which it also tried at 24 other places. Another learned potential climbed from 32 copies of the lowest tops. DFT tried 4 of the lowest paths, and a lower one may exist. Moves between sites and conformers are taken to be faster than the step. One calculator jumped between all these structures, which is the likely cause of any warning on its trajectory's energy.", "known_errors": ["Against 15 barriers of small molecules on Ru, Rh, Ir and NiAl, derived from measurements (three are those of functionals that match molecular beams, one of them RPBE), the mean absolute error was 0.41 eV (46% of the mean size) in rev-vdW-DF2, 0.50 (55%) in r²SCAN+rVV10, 0.35 (39%) in optB88-vdW and 0.16 (18%) in RPBE. On average rev-vdW-DF2 put the 7 from the gas 0.56 eV (77%) too low, the 5 splittings on the surface 0.29 eV (31%) too low and the 3 recombinations 0.28 eV (22%) too high. In rev-vdW-DF2, 29 differences between them of over 0.2 eV (0.87 on average) were 58% off, and 86% had the right sign. So rev-vdW-DF2 missed our pass mark (0.2 eV and 25%, with differences under 50% off and 85% right in sign). RPBE met it. Trends between faces are barely tested. No measured case had a halogen, a precursor or a large ligand, or was on Mo or a silicide.", "A random 162 steps were searched again on PET-MAD alone, about three times as hard and from another seed. In rev-vdW-DF2 its top was over 0.1 eV lower (about 14% of a typical barrier) in 24, and that much higher in 11. Only 10 of the lower ones were converged saddles that lead to the products, and those were at most 0.5 eV lower.", "As a test of the program alone, VASP made r²SCAN+rVV10 single points on the same structures for 1099 steps of smaller fragments without spin. Its barriers differed from our DFT code's by a mean 0.004 eV (0.6% of their mean size), and by at most 0.03."], "outcome": "The top is a saddle that was converged on DFT's forces, with a negative curvature along its mode. DFT relaxations from its two sides gave the structures before and after it. Those could stop at 0.05 eV/Å, so either may be a shelf and no true minimum.", "top_above_the_reactants_eV": {"rev-vdW-DF2": 1.44, "r²SCAN+rVV10": 1.49, "optB88-vdW": 1.52, "RPBE": 1.79, "range": "0.35 eV, 22% of their mean size (0.08 eV without RPBE)"}, "top_above_the_free_molecule_eV": {"rev-vdW-DF2": 1.07, "r²SCAN+rVV10": 1.12, "optB88-vdW": 1.06, "RPBE": 1.98, "range": "0.92 eV, 70% of their mean size (0.06 eV without RPBE)", "signs": "agree"}, "reaction_energy_eV": {"rev-vdW-DF2": 0.15, "r²SCAN+rVV10": 0.08, "optB88-vdW": 0.23, "RPBE": 0.44, "range": "0.36 eV, 160% of their mean size (0.15 eV without RPBE)", "signs": "agree"}, "rates": {"about": "By transition-state theory, at kT/h over the highest in free energy of the top and the two sides, with no tunnelling, diffusion or count of equivalent paths. Where two fragments meet, a constant is per site, and is to be multiplied by both coverages. The adsorbate's atoms vibrate harmonically on a rigid slab, with imaginary modes and those under 50 cm⁻¹ raised to that, which understates the entropy of what is loosely bound.", "°C": [200, 300, 400], "forward": {"rev-vdW-DF2_zero_point_change_to_the_top_eV": -0.14, "rev-vdW-DF2_prefactor_over_the_top_at_300_°C_per_s": "1.5e+11", "log10_rate_constant_per_s": {"rev-vdW-DF2": [-2.6, -0.2, 1.5], "r²SCAN+rVV10": [-3.2, -0.7, 1.1], "optB88-vdW": [-3.5, -0.9, 0.9], "RPBE": [-6.3, -3.3, -1.1], "range": [3.7, 3.1, 2.6], "range_without_RPBE": [0.9, 0.7, 0.6]}}, "backward": {"rev-vdW-DF2_zero_point_change_to_the_top_eV": -0.03, "rev-vdW-DF2_prefactor_over_the_top_at_300_°C_per_s": "7.0e+12", "log10_rate_constant_per_s": {"rev-vdW-DF2": [-0.6, 1.8, 3.5], "r²SCAN+rVV10": [-1.9, 0.7, 2.6], "optB88-vdW": [-0.6, 1.8, 3.5], "RPBE": [-1.3, 1.2, 3.0], "range": [1.3, 1.1, 0.9], "range_without_RPBE": [1.3, 1.1, 0.9]}}, "from_the_gas": {"about": "Of an ideal gas that is trapped at every collision, and then either leaves or takes this step, on 15 sites a nm².", "collisions_per_site_and_s_at_10_Pa": [11000.0, 9600.0, 8900.0], "log10_chance_per_collision": {"rev-vdW-DF2": [-14.4, -12.6, -11.2], "r²SCAN+rVV10": [-15.1, -13.1, -11.6], "optB88-vdW": [-14.3, -12.5, -11.1], "RPBE": [-24.2, -20.6, -18.1], "range": [9.9, 8.1, 7.0], "range_without_RPBE": [0.8, 0.6, 0.5]}}}, "in_rev-vdW-DF2": {"apart": {"CH3CH2CH2CH3*": "no bond to the slab", "CH3CH2CH2CH2*": "C to 1 Si", "H*": "H to 1 Si and 1 Ti"}, "along_the_path": {"before": {"eV_against_the_top_on_the_structures_mesh": -1.43, "parting_C11–H14_Å": 1.1, "bonded": "no bond to the slab"}, "top": {"eV_against_the_top_on_the_structures_mesh": 0.0, "parting_C11–H14_Å": 1.89, "bonded": "C to 1 Ti; H to 1 Si and 1 Ti"}, "after": {"eV_against_the_top_on_the_structures_mesh": -1.16, "parting_C11–H14_Å": 3.21, "bonded": "C to 1 Si; H to 1 Si and 1 Ti"}}, "at_the_top": {"bonds_to_the_slab_Å": {"C11–Ti(s)": [2.61], "H14–Si(s)": [1.67], "H14–Ti(s)": [1.85]}, "own_bonds_Å": {"C1–C5": 1.53, "C5–C8": 1.53, "C8–C11": 1.52}, "bader_charge_e": -0.69, "bader_charges_e": {"C1": 0.03, "C5": 0.05, "C8": 0.04, "C11": -0.24}, "work_function_eV": {"clean": 4.68, "with_it": 4.42}, "d_band_centre_of_the_bonded_atoms_when_clean_eV": 1.13, "largest_move_of_a_slab_atom_Å": 0.15, "wavenumbers_cm-1": "239i 15 55 88 106 164 224 245 306 427 438 559 718 820 842 933 967 990 1042 1062 1107 1162 1219 1269 1282 1332 1363 1375 1410 1426 1432 1446 1451 2854 2873 2905 2934 2936 2951 2994 3004 3013", "structure_Å": "C1 0.00 0.00 3.57; H2 -0.06 0.35 4.61; H3 -0.95 -0.50 3.33; H4 0.80 -0.76 3.51; C5 0.26 1.16 2.61; H6 1.23 1.63 2.83; H7 0.34 0.76 1.58; C8 -0.84 2.22 2.65; H9 -0.93 2.60 3.69; H10 -1.81 1.73 2.44; C11 -0.62 3.42 1.75; H12 0.28 3.98 2.05; H13 -1.47 4.11 1.75; H14 0.64 2.79 0.48; Ti(s) -0.38 3.58 -0.85; Si(s) 1.55 2.04 -0.71"}}, "notes": ["In RPBE the reactant lies above the free molecule at this structure, so that method's rates here mean little.", "No barrier was sought between the gas and its adsorbed state."], "run_times": ["a search for a fragment's poses with the learned potential PET-MAD (86 atoms): 682 s on 16 vCPUs (AMD EPYC).", "a search for a step's saddles with the learned potential PET-MAD (86 atoms): 1,618 s on 16 vCPUs (AMD EPYC).", "rev-vdW-DF2 search for a saddle and its ends in our DFT code, with the learned potential PET-MAD choosing the steps, 2 runs (86 atoms): 617 to 1,084 s each on 16 vCPUs (AMD EPYC).", "rev-vdW-DF2 relaxation of a slab in our DFT code (72 atoms): 25 s on 16 vCPUs (AMD EPYC).", "rev-vdW-DF2 single point on a slab in our DFT code, with a search for lower electronic states, 3 runs (72 to 86 atoms): 14 to 307 s each on 16 vCPUs (AMD EPYC).", "r²SCAN+rVV10 single point on a slab in our DFT code, with a search for lower electronic states, 2 runs (72 to 86 atoms): 85 to 148 s each on 16 vCPUs (AMD EPYC).", "optB88-vdW single point on a slab in our DFT code, with a search for lower electronic states, 2 runs (72 to 86 atoms): 27 to 61 s each on 16 vCPUs (AMD EPYC).", "RPBE single point on a slab in our DFT code, with a search for lower electronic states, 2 runs (72 to 86 atoms): 19 to 28 s each on 16 vCPUs (AMD EPYC).", "searches for saddles and their ends with a learned potential, and not DFT (86 atoms): 23 s on one shared H100.", "rev-vdW-DF2 force constants of an adsorbate by finite differences in our DFT code, 3 runs (86 atoms): 311 to 539 s each on 16 vCPUs (AMD EPYC)."]}